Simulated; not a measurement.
{"title": "A matched pair for the selective deposition of Ru: Ru(EtCp)₂, with aniline as the inhibitor, on Ru(0001) and on GaN", "precursor": "Ru(EtCp)₂ [bis(ethylcyclopentadienyl)ruthenium]", "inhibitor": "aniline", "co-reactant": "H₂ [hydrogen]", "series": ["Selective deposition: Ru(EtCp)₂ [bis(ethylcyclopentadienyl)ruthenium], after aniline, on two surfaces. The first is bare Ru(0001), and the second is each member in turn"], "method": "Plane-wave PAW DFT, on periodic slabs. Learned potentials quenched any glass and proposed the poses and paths, and r²SCAN+rVV10 refined the lowest, so it gives the structures, bond lengths and charges. The other functionals' energies are single points on those structures, with hybrids only where the slab has a gap. A lower pose or path may exist, and only a few sorts of first reaction were searched. On a layer those were up to three sorts at what is left of the surface, and one attack on the inhibitor.", "known_errors": "Such calculations failed our test of whether they predict a measured selectivity. A kinetic rule, which we fixed beforehand, turned their energies into a call of growth on one surface, on the other, or with no selectivity. It was right for 22 of 50 published cases (44%), where always saying “no selectivity” is right for 25. Of the 25 selective cases it got 6 and had 3 backwards, and it called 9 of the other 25 selective. Where all the functionals agreed it was right for 19 of 38. On 24 further cases it got 11, as does that same guess. This tests the slabs, the energies and that rule together, and says nothing of any one energy's accuracy. The simpler comparisons of rates that are given here weren't tested themselves, and neither they nor the methods' agreement should be read as a forecast of whether or where a film grows. Each surface is one small, ideal patch, which is taken to stay as it is. A rate is that of the most reactive site that was found, however scarce, so a face with few such sites can seem as reactive as one with many. Steps, grain boundaries, dirt, later reactions, the precursor's decomposition in the gas and the growth of nuclei are left out, so a ratio of first steps' rates isn't a film's selectivity. This method's transition states missed our check against measurements: r²SCAN+rVV10 put 18 of 19, mostly of small molecules on silicon and metals, lower against the gas than experiments do, and was off by 0.38 eV on average (76% of their mean size, or 3.7 decades in a rate at 250 °C), and rev-vdW-DF2 by 0.30 eV (59%). A second check judged r²SCAN+rVV10's mean errors by pass marks that we fixed beforehand. Its measurements are mostly of small molecules, and its desorptions mostly of weakly bound ones, near 200 K. The 55 free-energy barriers to desorption from metals were 22% off, mostly too high, which passes, but is no better than guessing one value for all (rev-vdW-DF2 was 30% off, mostly too low, and misses). Without Au and Ag r²SCAN+rVV10's error is 32%, which would miss. The 31 on bare oxides and graphite were 18% off, which passes (rev-vdW-DF2 was 29% off, and misses). The 20 prefactors of desorption were 1.5 decades off, mostly too high, which only just passes, but is no better than guessing one value for all. The 16 free-energy barriers to a first reaction on metals were 26% off, mostly too low, which misses (rev-vdW-DF2 was 26% off, mostly too low, and misses). The 14 free-energy barriers to a layer's decomposition on metals were 51% off, mostly too high, which misses, and is no better than guessing one value for all (rev-vdW-DF2 was 50% off, and misses). The worst was four times too high, in a perfect layer that left its fragments no free site, and 3 more layers gave no value. The 10 chances that a precursor reacts at a collision were 4.2 decades off, too high in 8, which misses, and is no better than guessing one value for all (rev-vdW-DF2 was 4.0 decades off, too high in 8, and misses). About half of those references are our estimates from the dose that saturates a face, whereas the calculation is for its best site. The 12 chances that H₂ or CH₄ reacts at a collision with a metal were 1.6 decades off, too high in 12, which passes (rev-vdW-DF2 was 1.0 decades off, too high in 10, and passes). The 43 full layers' densities were 27% off, which misses. On metals the outcome was right for 42 of 43 molecules that react on heating, and 18 of 27 that leave whole, which misses. Another 5 of its slowest cases hadn't ended. No rate was checked for a precursor of Mo, Ru or Hf, on a native oxide, or for any precursor on a layer. The GaN slab isn't in its lowest form. The values here count from the slab as it was prepared, unless they say otherwise.", "definitions": "Energies are electronic ones, in eV, with no zero-point term. A binding energy, a top and a reaction energy count from the surface and the molecule apart, and are negative where they lie lower. A reaction's top is its highest saddle, or what stands in for one, and its products may lie higher still. Its barrier is that top above the whole molecule's bound state, as it's given. No barrier was searched between that state and the gas or a path's start, so the desorption barrier is taken as the binding's size. A reaction's values are those of the site where its path was followed, and its product may lie lower at another. A table of the fastest reaction's rates takes each method's own fastest at each temperature. But on a layer each reaction's way in from the gas was followed too, and gives the top where it's the harder step. A layer's loss counts from the intact layer, with any co-reactant apart. It's that of one of the better-held molecules, so a weaker one may go sooner, and the last ones later. A method that has no value for it is given r²SCAN+rVV10's in the fates. Those and the uptakes are a freshly dosed layer's, before any co-reactant. A star marks what is bound to the surface, and ·H a molecule or ligand that has taken up a hydrogen.", "rates": {"about": "Rates are by transition-state theory, from each named method's energies on r²SCAN+rVV10's structures, with a value for each temperature. The spread is the range of the methods' logarithms. rev-vdW-DF2 and optB88-vdW are close kin, so their agreement shows little. Gases are ideal, with their translation, rigid rotation, symmetry number and spin. Calculated vibrations are r²SCAN+rVV10's harmonic ones, of the whole molecule and of the surface's light atoms that it engages. A small imaginary one counts as real, and any under 50 cm⁻¹ is raised to that. Estimated vibrations come from a rule of ours, which turns a gas's rigid motions into soft vibrations and is fitted to calculated ones, so their prefactors are only typical ones. On 919 calculated states, most of them outside that fit, it misses the free energy's thermal part by 12% on average (about 13-fold in a rate at 280 °C), and by far more with bulky ligands, so it's shifted to match a like calculated state where there is one. For a bulky precursor that is bonded or reacting on an insulator's layer, that shift instead comes from fits of ours to how tightly its structure is held, made on about 4,000 calculated states. With each face left out in turn, they miss those states' thermal part by 5% on average (about threefold in a rate at 250 °C). They're less sure in the most crowded states, and at a top that is no saddle. On a conductor's layer the same fits are used, and are less sure, since they were made on insulators. They're corrected there by half of their mean miss on the clean face, for that precursor or else for others. Every site is taken to cover 0.2 nm², to match the calculated one, to ignore its neighbours and to trap each molecule that strikes it while it's empty. Desorption follows from that by detailed balance. “At once” marks a constant over kT/h, about 10¹³ s⁻¹, where this theory fails and no spread is given. A reaction's rate is how fast an unreacted site is converted for good, if that were its only reaction. A product can fall back until its by-product leaves, or until a further step uses it up, which is assumed to take a second. Only the time that a site spends unreacted is counted, so a rate can exceed that step's. A layer's group that leaves as a molecule counts as lost only once it's in the gas. An H atom that splits off an arriving molecule on a metal is assumed not to return. The rate includes the wait for a molecule, so it can't exceed the collisions, and methods that all reach that limit may still differ on the barrier. Tunnelling, other conformers and a weakly bound molecule's free gliding are left out, so the spread isn't the whole error. These are single steps on an ideal face, and not rates of growth.", "celsius": [150, 250, 350], "pressures_Pa": {"precursor": 10, "inhibitor": 100, "co-reactant": 100}}, "surfaces": {"Ru(0001)": {"is": "bare Ru(0001)", "work_function_eV": {"r²SCAN+rVV10": 5.15}}, "GaN": {"is": "GaN(0001), with OH on three in four of the top Ga atoms and H₂O on the rest", "note": "The slab is undoped, so the field of the crystal's spontaneous polarisation isn't screened by carriers.", "slab's_band_edges_from_the_vacuum_eV": {"r²SCAN+rVV10": {"highest_filled": -6.6, "lowest_empty": -3.56}, "HSE06-D3(BJ)": {"highest_filled": -7.2, "lowest_empty": -3.44}}}}, "precursor_on_the_clean_surfaces": {"Ru(0001)": {"cell": "1.01 nm², 64 atoms before the gas, 3×3 k-points and 510 eV", "doubts": ["Some of these results are doubtful; see the notes after them."], "whole_molecule": {"held_by": "3 bonds between its Ru and the face's Ru and 5 bonds between its C and the face's Ru", "shortest_distances_Å": {"its Ru to the face's Ru": 2.56, "its C to the face's Ru": 2.14}, "its_most_stretched_bond": "Ru–C, by 114%", "bader_charge_of_the_bound_molecule_e": -0.38, "binding_energy_eV": {"r²SCAN+rVV10": -3.15, "rev-vdW-DF2": -2.7, "optB88-vdW": -2.62, "spread": "0.53 eV (17%)"}, "vibrations": "calculated", "desorption": {"log10_prefactor_per_second_at_250_C": 18.1, "log10_rate_constant_per_second": {"r²SCAN+rVV10": [-20.3, -13.0, -8.0], "rev-vdW-DF2": [-15.0, -8.6, -4.3], "optB88-vdW": [-14.0, -7.9, -3.7], "spread": [6.3, 5.1, 4.3]}}}, "fastest_reaction_by_r²SCAN+rVV10_at_250_C": {"equation": "Ru(EtCp)₂ → C₁₄H₁₇Ru* + H*, by C–H scission", "doubts": ["Its top is the highest structure on the lowest way through all that DFT's search calculated, and may be no true saddle.", "Some of these results are doubtful; see the notes after them."], "sort": "scission of one of its C–H bonds", "lengths_at_its_top_Å": {"C–H, parting": 1.44}, "bader_charge_of_the_gas's_atoms_at_its_end_e": -0.59, "barrier_eV": {"r²SCAN+rVV10": 0.21, "rev-vdW-DF2": 0.18, "optB88-vdW": 0.22, "spread": "0.04 eV (19%)"}, "reaction_energy_eV": {"r²SCAN+rVV10": -3.94, "rev-vdW-DF2": -3.44, "optB88-vdW": -3.31, "spread": "0.63 eV (16%)"}, "vibrations": "calculated", "log10_prefactor_per_second_at_250_C": 13.0, "notes_on_the_results": {"doubts": ["An approximate top stands in for its transition state, so its rate is rough.", "On its path the molecule comes near its periodic image, so the values include that contact."]}}, "log10_rate_of_the_fastest_reaction_per_site_per_second": {"r²SCAN+rVV10": [4.2, 4.1, 4.1], "rev-vdW-DF2": [4.2, 4.1, 4.1], "optB88-vdW": [4.2, 4.1, 4.1], "spread": [0.0, 0.0, 0.0]}, "other_reactions": [{"equation": "Ru(EtCp)₂ → Ru(EtCp)* + EtCp*", "no_result": "DFT followed it, but its top, its product or its rate was unsound, so its values are left out. As calculated it wasn't clearly faster than those that are given, though it might be."}], "notes_on_the_results": {"doubts": ["The bound molecule comes within 2.3 Å of its periodic image, so its energy includes that contact.", "The bound molecule has a bond far longer than in the gas (Ru–C, by 114%), so it's only loosely called whole. Its binding, and the barriers that count from it, are those of a molecule that has already opened or partly come apart."]}}, "GaN": {"cell": "1.05 nm², 132 atoms before the gas, 2×2 k-points and 540 eV", "whole_molecule": {"held_by": "no bond or hydrogen bond, going by distances", "shortest_distances_Å": {"its H to the face's H": 2.07}, "bader_charge_of_the_bound_molecule_e": 0.02, "binding_energy_eV": {"r²SCAN+rVV10": -0.84, "rev-vdW-DF2": -0.68, "optB88-vdW": -1.0, "HSE06-D3(BJ)": -0.85, "ωB97M-V": -0.88, "spread": "0.32 eV (38%)"}, "vibrations": "calculated", "desorption": {"log10_prefactor_per_second_at_250_C": 17.6, "log10_rate_constant_per_second": {"r²SCAN+rVV10": [9.0, 10.6, 11.7], "rev-vdW-DF2": [10.9, 12.2, 13.0], "optB88-vdW": [7.1, 9.1, 10.5], "HSE06-D3(BJ)": [8.9, 10.5, 11.7], "ωB97M-V": [8.5, 10.3, 11.4], "spread": [3.8, 3.1, 2.5]}}}, "fastest_reaction_by_r²SCAN+rVV10_at_250_C": {"equation": "O–H* + Ru(EtCp)₂ → O–Ru(EtCp)* + EtCpH", "doubts": ["Some of these results are doubtful; see the notes after them."], "sort": "exchange of its EtCp with the face's O–H", "lengths_at_its_top_Å": {"O–H, parting": 2.64, "H–C, forming": 1.09, "Ru–O, forming": 2.41}, "barrier_eV": {"r²SCAN+rVV10": 2.4, "rev-vdW-DF2": 2.41, "optB88-vdW": 2.27, "HSE06-D3(BJ)": 2.63, "spread": "0.36 eV (15%)"}, "reaction_energy_with_the_by_product_in_the_gas_eV": {"r²SCAN+rVV10": 0.72, "rev-vdW-DF2": 0.89, "optB88-vdW": 0.58, "HSE06-D3(BJ)": 0.77, "spread": "0.31 eV (43%)"}, "desorption_barrier_of_the_by_product_eV": "The products lie under 0.1 eV higher apart than where the path ended, which may be a strained state.", "vibrations": "calculated", "log10_prefactor_per_second_at_250_C": 12.3, "notes_on_the_results": {"doubts": ["Another proposed path, which might be lower, came to nothing in DFT."]}}, "log10_rate_of_the_fastest_reaction_per_site_per_second": {"r²SCAN+rVV10": [-21.4, -17.6, -14.9], "rev-vdW-DF2": [-23.4, -19.2, -16.4], "optB88-vdW": [-17.9, -14.8, -12.6], "HSE06-D3(BJ)": [-24.0, -19.7, -16.7], "spread": [6.1, 4.9, 4.1]}}}, "inhibitor_on_the_clean_surfaces": {"Ru(0001)": {"cell": "1.01 nm², 64 atoms before the gas, 3×3 k-points and 510 eV", "whole_molecule": {"held_by": "3 bonds between its C and the face's Ru and 1 bond between its N and the face's Ru", "shortest_distances_Å": {"its C to the face's Ru": 2.15, "its N to the face's Ru": 2.21}, "its_most_stretched_bond": "C–C, by 4%", "bader_charge_of_the_bound_molecule_e": -0.29, "binding_energy_eV": {"r²SCAN+rVV10": -3.48, "rev-vdW-DF2": -3.03, "optB88-vdW": -2.75, "spread": "0.73 eV (21%)"}, "vibrations": "calculated", "desorption": {"log10_prefactor_per_second_at_250_C": 19.0, "log10_rate_constant_per_second": {"r²SCAN+rVV10": [-22.2, -14.3, -8.9], "rev-vdW-DF2": [-16.8, -10.0, -5.3], "optB88-vdW": [-13.5, -7.2, -3.0], "spread": [8.7, 7.1, 5.9]}}}, "fastest_reaction_by_r²SCAN+rVV10_at_250_C": {"equation": "aniline → NHPh* + H*, by N–H scission", "doubts": ["Some of these results are doubtful; see the notes after them."], "sort": "scission of its N–H bond", "lengths_at_its_top_Å": {"N–H, parting": 1.45}, "bader_charge_of_the_gas's_atoms_at_its_end_e": -1.01, "barrier_eV": {"r²SCAN+rVV10": 0.95, "rev-vdW-DF2": 0.91, "optB88-vdW": 0.94, "spread": "0.04 eV (4%)"}, "top_eV": {"r²SCAN+rVV10": -2.53, "rev-vdW-DF2": -2.12, "optB88-vdW": -1.8, "spread": "0.73 eV (29%)"}, "reaction_energy_eV": {"r²SCAN+rVV10": -3.47, "rev-vdW-DF2": -3.03, "optB88-vdW": -2.73, "spread": "0.74 eV (21%)"}, "vibrations": "calculated and estimated", "log10_prefactor_per_second_at_250_C": 13.3, "notes_on_the_results": {"doubts": ["By r²SCAN+rVV10 at 250 °C its H could return within a second, so its rate holds only if that H is carried off.", "Its reaction energy is that of a lower form of the product, to which no way was calculated."]}}, "log10_rate_of_the_fastest_reaction_per_site_per_second": {"r²SCAN+rVV10": [4.1, 5.3, 5.3], "rev-vdW-DF2": [4.6, 5.3, 5.3], "optB88-vdW": [4.2, 5.3, 5.3], "spread": [0.5, 0.0, 0.0]}, "other_reactions": [{"equation": "aniline → C₆H₆N* + H*, by C–H scission", "r²SCAN+rVV10": {"top_eV": -2.55, "reaction_energy_eV": -3.14}}]}, "GaN": {"cell": "1.05 nm², 132 atoms before the gas, 2×2 k-points and 540 eV", "whole_molecule": {"held_by": "1 hydrogen bond between its N and the face's H and 1 hydrogen bond between its H and the face's O", "shortest_distances_Å": {"its N to the face's H": 1.82, "its H to the face's O": 2.1}, "bader_charge_of_the_bound_molecule_e": 0.06, "binding_energy_eV": {"r²SCAN+rVV10": -0.75, "rev-vdW-DF2": -0.67, "optB88-vdW": -0.83, "HSE06-D3(BJ)": -0.77, "ωB97M-V": -0.72, "spread": "0.16 eV (21%)"}, "vibrations": "calculated", "desorption": {"log10_prefactor_per_second_at_250_C": 17.5, "log10_rate_constant_per_second": {"r²SCAN+rVV10": [9.8, 11.3, 12.3], "rev-vdW-DF2": [10.7, 12.0, 12.9], "optB88-vdW": [8.8, 10.5, 11.6], "HSE06-D3(BJ)": [9.6, 11.1, 12.1], "ωB97M-V": [10.1, 11.5, 12.5], "spread": [1.9, 1.5, 1.3]}}}, "fastest_reaction_by_r²SCAN+rVV10_at_250_C": {"equation": "OH* + aniline → NHPh* + H₂O", "sort": "condensation of its N–H with the face's O–H group", "lengths_at_its_top_Å": {"N–H, parting": 1.28, "H–O, forming": 1.17, "Ga–N, forming": 2.0}, "barrier_eV": {"r²SCAN+rVV10": 1.09, "rev-vdW-DF2": 1.19, "optB88-vdW": 1.27, "HSE06-D3(BJ)": 1.11, "ωB97M-V": 1.27, "spread": "0.18 eV (17%)"}, "top_eV": {"r²SCAN+rVV10": 0.35, "rev-vdW-DF2": 0.52, "optB88-vdW": 0.44, "HSE06-D3(BJ)": 0.34, "ωB97M-V": 0.54, "spread": "0.20 eV (57%)"}, "reaction_energy_with_the_by_product_in_the_gas_eV": {"r²SCAN+rVV10": 0.49, "rev-vdW-DF2": 0.52, "optB88-vdW": 0.44, "HSE06-D3(BJ)": 0.34, "ωB97M-V": 0.48, "spread": "0.18 eV (37%)"}, "desorption_barrier_of_the_by_product_eV": {"r²SCAN+rVV10": 0.79, "rev-vdW-DF2": 0.71, "optB88-vdW": 0.74, "HSE06-D3(BJ)": 0.73, "ωB97M-V": 0.7, "spread": "0.09 eV (11%)"}, "vibrations": "calculated", "log10_prefactor_per_second_at_250_C": 10.0}, "log10_rate_of_the_fastest_reaction_per_site_per_second": {"r²SCAN+rVV10": [-6.1, -5.4, -4.9], "rev-vdW-DF2": [-8.2, -7.1, -6.3], "optB88-vdW": [-7.3, -6.3, -5.7], "HSE06-D3(BJ)": [-6.1, -5.3, -4.8], "ωB97M-V": [-8.5, -7.3, -6.5], "spread": [2.4, 2.0, 1.7]}}}, "inhibitor_layers": {"Ru(0001)": {"form": "a layer of C₆H₆N from aniline, held by N–Ru and C–Ru bonds (aniline → C₆H₆N* + ½ H₂)", "molecules_in_the_cell": 3, "molecules_per_nm2": 1.9, "height_Å": 2.6, "bonds_to_the_face": {"N–Ru": {"for_each_molecule": 1.0, "mean_Å": 2.14}, "C–Ru": {"for_each_molecule": 4.7, "mean_Å": 2.28}}, "share_of_the_face_hidden_from_above": 0.74, "widest_opening_from_above_Å": 3.6, "widest_opening_with_one_missing_Å": 6.8, "energy_of_adding_the_first_eV": {"r²SCAN+rVV10": -2.85, "rev-vdW-DF2": -2.47, "optB88-vdW": -2.26, "spread": "0.59 eV (21%)"}, "loss_by_H₂": {"equation": "C₆H₆N* + H₂ → aniline + H*", "doubts": ["Some of these results are doubtful; see the notes after them."], "top_eV": {"rev-vdW-DF2": -0.07, "optB88-vdW": 0.04}, "note": "In r²SCAN+rVV10 its top is crossed far faster than this, and the rate is set by the escape of what leaves.", "reaction_energy_with_the_by_product_adsorbed_eV": {"rev-vdW-DF2": -0.86, "optB88-vdW": -0.77}, "reaction_energy_with_the_by_product_in_the_gas_eV": {"r²SCAN+rVV10": 1.84, "rev-vdW-DF2": 1.58, "optB88-vdW": 1.45, "spread": "0.39 eV (21%)"}, "vibrations": "calculated", "log10_rate_per_molecule_per_second": {"r²SCAN+rVV10": [-14.5, -9.3, -6.3], "rev-vdW-DF2": [-10.7, -6.8, -4.2], "optB88-vdW": [-9.2, -5.6, -3.2], "spread": [5.3, 3.7, 3.1]}, "notes_on_the_results": {"doubts": ["The layer is crowded, in that its weakest molecule gains 0.5 eV less than a lone one in r²SCAN+rVV10. Any one molecule's loss can relieve that, so a fast loss may only thin the layer."]}}}, "GaN": {"form": "a layer of C₆H₆N from aniline, held by N–Ga bonds, in place of some of the face's OH (aniline + OH* → C₆H₆N* + H₂O)", "doubts": ["Some of these results are doubtful; see the notes after them."], "molecules_in_the_cell": 3, "molecules_per_nm2": 2.9, "height_Å": 5.0, "bonds_to_the_face": {"N–Ga": {"for_each_molecule": 1.0, "mean_Å": 2.09}}, "hydrogen_bonds": {"its N–H to the face's O": {"for_each_molecule": 2.0, "mean_Å": 1.87}}, "share_of_the_face_hidden_from_above": 0.71, "widest_opening_from_above_Å": 3.7, "widest_opening_with_one_missing_Å": 5.5, "face's_protons_left_in_the_cell": {"O–H": 9}, "energy_of_adding_the_first_eV": {"r²SCAN+rVV10": 0.07, "rev-vdW-DF2": 0.11, "optB88-vdW": -0.02, "HSE06-D3(BJ)": -0.06, "ωB97M-V": -0.04, "spread": "0.17 eV"}, "notes_on_the_results": {"doubts": ["By r²SCAN+rVV10 this form wouldn't be taken up in 100 s at 100 Pa and then stay for a second, between 100 and 300 °C, so the layer may not form.", "A proton moved as the first molecule relaxed, so that its energy is that of C₆H₇N, and not quite its equation's.", "Its first molecule's energy is +0.07 eV in r²SCAN+rVV10, where the separate calculation of its reactions on the clean face gave +0.49, at another site or in another pose or cell."]}}}, "precursor_on_a_full_layer": {"Ru(0001)": {"cell": "1.57 nm², with 139 atoms in the slab and its layer, 2×2 k-points and a cutoff of 510 eV", "not_searched": ["No further reaction was searched, since in the learned potential the precursor reacts freely with the face itself."], "whole_molecule": {"held_by": "no bond or hydrogen bond, going by distances", "shortest_distances_Å": {"its H to the face's Ru": 2.76}, "height_of_its_Ru_above_the_undisturbed_layer's_highest_heavy_atom_Å": 3.2, "bader_charge_of_the_bound_molecule_e": -0.05, "binding_energy_eV": {"r²SCAN+rVV10": -1.04, "rev-vdW-DF2": -0.87, "optB88-vdW": -1.16, "spread": "0.29 eV (28%)"}, "vibrations": "estimated", "desorption": {"log10_prefactor_per_second_at_250_C": 18.2, "log10_rate_constant_per_second": {"r²SCAN+rVV10": [7.2, 9.3, 10.8], "rev-vdW-DF2": [9.2, 11.0, 12.1], "optB88-vdW": [5.8, 8.2, 9.8], "spread": [3.4, 2.8, 2.3]}}}, "fastest_reaction_by_r²SCAN+rVV10_at_250_C": {"equation": "Ru(EtCp)₂ → C₁₄H₁₇Ru* + H*, by C–H scission", "doubts": ["Some of these results are doubtful; see the notes after them."], "sort": "scission of one of its C–H bonds", "lengths_at_its_top_Å": {"C–H, parting": 1.45}, "barrier_eV": {"r²SCAN+rVV10": 0.27, "rev-vdW-DF2": 0.42, "optB88-vdW": 0.59, "spread": "0.32 eV (119%)"}, "top_eV": {"r²SCAN+rVV10": -0.77, "rev-vdW-DF2": -0.44, "optB88-vdW": -0.57, "spread": "0.33 eV (43%)"}, "reaction_energy_eV": {"r²SCAN+rVV10": -1.58, "rev-vdW-DF2": -1.19, "optB88-vdW": -1.29, "spread": "0.39 eV (25%)"}, "vibrations": "estimated", "log10_prefactor_per_second_at_250_C": 12.8, "notes_on_the_results": {"doubts": ["By r²SCAN+rVV10 at 250 °C its H could return within a second, so its rate holds only if that H is carried off."]}}, "log10_rate_of_the_fastest_reaction_per_site_per_second": {"r²SCAN+rVV10": [4.2, 4.1, 4.1], "rev-vdW-DF2": [4.1, 3.7, 3.0], "optB88-vdW": [4.2, 4.1, 3.8], "spread": [0.1, 0.4, 1.1]}}, "GaN": "It wasn't calculated, since this layer isn't shown to stay at any of these temperatures, by any of the methods."}, "precursor_on_a_layer_with_one_molecule_missing": {"Ru(0001)": {"cell": "1.57 nm², with 126 atoms in the slab and its layer, 2×2 k-points and a cutoff of 510 eV", "not_searched": ["No further reaction was searched, since in the learned potential the precursor reacts freely with the face itself."], "whole_molecule": {"held_by": "bonding of its Ru to the face's Ru and bonding of its C to the face's Ru", "shortest_distances_Å": {"its C to the face's Ru": 2.17, "its Ru to the face's Ru": 2.52}, "height_of_its_Ru_above_the_undisturbed_layer's_highest_heavy_atom_Å": 0.0, "bader_charge_of_the_bound_molecule_e": -0.59, "binding_energy_eV": {"r²SCAN+rVV10": -1.99, "rev-vdW-DF2": -1.62, "optB88-vdW": -1.64, "spread": "0.37 eV (19%)"}, "vibrations": "estimated", "desorption": {"log10_prefactor_per_second_at_250_C": 19.0, "log10_rate_constant_per_second": {"r²SCAN+rVV10": [-4.4, 0.1, 3.1], "rev-vdW-DF2": [0.0, 3.7, 6.1], "optB88-vdW": [-0.2, 3.5, 6.0], "spread": [4.4, 3.6, 3.0]}}}, "fastest_reaction_by_r²SCAN+rVV10_at_250_C": {"equation": "Ru(EtCp)₂ → C₁₄H₁₇Ru* + H*, by C–H scission", "sort": "scission of one of its C–H bonds", "lengths_at_its_top_Å": {"C–H, parting": 1.45}, "barrier_eV": {"r²SCAN+rVV10": 0.37, "rev-vdW-DF2": 0.4, "optB88-vdW": 0.53, "spread": "0.16 eV (43%)"}, "top_eV": {"r²SCAN+rVV10": -1.63, "rev-vdW-DF2": -1.22, "optB88-vdW": -1.11, "spread": "0.52 eV (32%)"}, "reaction_energy_eV": {"r²SCAN+rVV10": -2.4, "rev-vdW-DF2": -1.94, "optB88-vdW": -1.83, "spread": "0.57 eV (24%)"}, "vibrations": "estimated", "log10_prefactor_per_second_at_250_C": 12.6}, "log10_rate_of_the_fastest_reaction_per_site_per_second": {"r²SCAN+rVV10": [4.2, 4.1, 4.1], "rev-vdW-DF2": [4.2, 4.1, 4.1], "optB88-vdW": [4.2, 4.1, 4.1], "spread": [0.0, 0.0, 0.0]}}, "GaN": "It wasn't calculated, since this layer isn't shown to stay at any of these temperatures, by any of the methods."}, "comparison": {"about": "These are calculated steps on ideal slabs, and no forecast of whether or where a film grows, even where the methods agree. A rule that we built on such steps called 22 of 50 published cases of selective deposition rightly (44%), where always saying “no selectivity” gets 25. What follows comes from the same states as the rates above. The precursor's uptake is how often an empty site gains it for at least a second. Where the bound molecule stays that long, every collision is assumed to count, less any that a calculated saddle before that state turns back. Otherwise it's the collisions times the chance of its likeliest reaction that leaves its central atom there. It has a range where a product can fall back or carry that atom off, or where the whole molecule, if it ignored its neighbours, would fill most sites but leaves within a second, as the further step that uses that state up takes a second or no time. Where r²SCAN+rVV10 has a by-product leave within that second, its calculated exit is the further step, and gives no range. By our own criterion the inhibitor stays where a lone molecule takes the layer's form within 100 s at 100 Pa, and then can't return to the gas within a second. A form that loses an H to a metal, or an acidic one to a bare metallic nitride's N or a metal's adsorbed O (whose hop to the metal is assumed), stays instead unless it's over 0.2 eV uphill in free energy, with that H adsorbed or gone as H₂ at 0.1 Pa, and always where we lack the H's energy. The layer is then taken to be complete, unless heat removes one of its molecules, or takes one over the top of a scission on a metal (other than a β hydrogen's), within a second, which may only thin it, and the precursor then has no rate. Nor has it where a form that wouldn't last crosses such a top, or loses one of two fragments other than H, sooner than it returns to the gas. Otherwise, where no form stays the surface is taken to be clean, though a few molecules may still break there, and where only another form does, whose layer wasn't calculated, the precursor has no rate. A layer is full by our own cut-off on what a further molecule gains, and a missing molecule's site is as it was before the inhibitor came. Further bonds, cross-links and reactions of a molecule's leftover ligands are left out, and only a few sorts of loss were searched. A form that has given off a by-product is assumed not to return, though on a hydroxylated oxide it might, by taking a neighbouring OH's proton.", "the_inhibitor's_fate": {"Ru(0001)": {"note": "These leave out its decomposition, which has no calculated rate.", "r²SCAN+rVV10": ["stays unless it decomposes", "stays unless it decomposes", "stays unless it decomposes"], "rev-vdW-DF2": ["stays unless it decomposes", "stays unless it decomposes", "stays unless it decomposes"], "optB88-vdW": ["stays unless it decomposes", "stays unless it decomposes", "stays unless it decomposes"]}, "GaN": {"r²SCAN+rVV10": ["doesn't stay by the paths that were found", "doesn't stay by the paths that were found", "doesn't stay by the paths that were found"], "rev-vdW-DF2": ["doesn't stay by the paths that were found", "doesn't stay by the paths that were found", "doesn't stay by the paths that were found"], "optB88-vdW": ["doesn't stay by the paths that were found", "doesn't stay by the paths that were found", "doesn't stay by the paths that were found"], "HSE06-D3(BJ)": ["doesn't stay by the paths that were found", "doesn't stay by the paths that were found", "doesn't stay by the paths that were found"], "ωB97M-V": ["doesn't stay by the paths that were found", "doesn't stay by the paths that were found", "doesn't stay by the paths that were found"]}}, "log10_of_the_precursor's_uptake_on_Ru(0001)_over_that_on_GaN": {"without the inhibitor": {"r²SCAN+rVV10": [25.5, 21.7, 19.0], "rev-vdW-DF2": [27.6, 23.4, 20.5], "optB88-vdW": [22.1, 18.9, 16.7], "spread": [5.5, 4.5, 3.8]}}, "at_250_C": {"the inhibitor": "By r²SCAN+rVV10, on Ru(0001) the inhibitor stays unless it decomposes, and on GaN it doesn't stay by the paths that were found. On Ru(0001) one more molecule would still lower the free energy, by about 0.2 eV, so a real layer may be denser, and may block better. On Ru(0001) no rate is given for the layer's loss by heat. The film's own surface is like Ru(0001), so in this model further doses of the inhibitor would fare on the film as they do there.", "without the inhibitor": "By r²SCAN+rVV10, on Ru(0001) the precursor binds by 3.2 eV and stays, and is assumed to be taken up at every collision, which is an upper limit, as any barrier on its way in is left out. On Ru(0001) its bound state already has a bond far longer than in the gas, and so is partly reacted. On GaN the precursor is taken up by reacting (O–H* + Ru(EtCp)₂ → O–Ru(EtCp)* + EtCpH), at under 10^-10 s⁻¹. On GaN that reaction may have an easier way than the one that is given, so the rate may be too low. Its calculated uptake is at least tenfold faster on Ru(0001) by all 3 methods."}}, "run_times": {"about": "Measured hours of all the calculations that this pair draws on, most of which other records share. A card is a GPU.", "programs": ["dft", "dft", "PET-MAD-S 1.6.0", "dft-python", "simple-dftd3 1.7"], "r²SCAN+rVV10": {"core_hours": 2175.92, "card_hours": 0.26}, "rev-vdW-DF2": {"core_hours": 165.09}, "optB88-vdW": {"core_hours": 171.19}, "HSE06-D3(BJ)": {"core_hours": 190.36}, "ωB97M-V": {"core_hours": 379.99, "card_hours": 0.01}, "searches, and other runs": {"core_hours": 589.39, "card_hours": 0.28}}}